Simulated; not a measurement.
{"formula": "Sr2ZrPt4Ga3", "space_group": "P-4m2", "property": "electric field gradients and quadrupole couplings", "method": {"name": "r²SCAN", "program": "dft", "known_error": "These runs use's own PAW data, which differ from the ground state's."}, "notes": ["The gradients are for atoms at rest. Vzz is the tensor's principal value of largest size. A coupling is the size of eQVzz/h, for the isotope's tabulated quadrupole moment Q (Stone, IAEA, INDC(NDS)-0833, 2021). A site's number counts its element's sites in the structure's order.", "Spin–orbit coupling is left out, which can move the gradients at and beside Pt. In our tests it moved some heavy elements' by next to nothing, and Bi's in Bi₂Se₃ by over half."], "caution": "Some of these results are doubtful; see the notes after them.", "structure": {"cell": {"a": 4.294, "c": 11.084}, "sites": [["Sr", "2g", 0, 0.5, 0.265], ["Zr", "1a", 0, 0, 0], ["Pt", "1c", 0.5, 0.5, 0.5], ["Pt", "1d", 0, 0, 0.5], ["Pt", "2g", 0, 0.5, 0.8538], ["Ga", "1b", 0.5, 0.5, 0], ["Ga", "2g", 0, 0.5, 0.6231]], "relaxed_in": "r²SCAN", "starting_structure": "a calculated one from the Alexandria database"}, "values": {"sites": {"Sr": {"Vzz_1e21_V_per_m2": 2.5, "asymmetry": 0.11, "isotope": "87Sr", "quadrupole_coupling_size_MHz": 18.4, "highest_NQR_line_MHz": 3.06}, "Zr": {"Vzz_1e21_V_per_m2": 5.19, "asymmetry": 0.0, "isotope": "91Zr", "quadrupole_coupling_size_MHz": 22.1, "highest_NQR_line_MHz": 6.62}, "Pt1": {"Vzz_1e21_V_per_m2": 15.2, "asymmetry": 0.0, "Vzz_axis": "along c"}, "Pt2": {"Vzz_1e21_V_per_m2": 10.6, "asymmetry": 0.0, "Vzz_axis": "along c"}, "Pt3": {"Vzz_1e21_V_per_m2": 34.2, "asymmetry": 0.2, "Vzz_axis": "at right angles to c"}, "Ga1": {"Vzz_1e21_V_per_m2": 1.23, "asymmetry": 0.0, "isotope": "69Ga", "quadrupole_coupling_size_MHz": 5.08, "highest_NQR_line_MHz": 2.54}, "Ga2": {"Vzz_1e21_V_per_m2": -4.84, "asymmetry": 0.03, "isotope": "69Ga", "quadrupole_coupling_size_MHz": 20.0, "highest_NQR_line_MHz": 10.0}}}, "ground_state": {"method": "r²SCAN", "program": "dft", "energy_above_hull_meV_per_atom": 46, "magnetic_order": "none"}, "notes_on_the_results": {"notes": ["By Löwdin's projections in the DFT code, Pt1's d orbitals hold 9.02 electrons, and dxy + dx²−y² − (dxz + dyz)/2 − dz² is −0.10, with z along the axis of Vzz; Pt2's d orbitals hold 9.02 electrons, and dxy + dx²−y² − (dxz + dyz)/2 − dz² is −0.09, with z along the axis of Vzz; Pt3's d orbitals hold 8.96 electrons, and dxy + dx²−y² − (dxz + dyz)/2 − dz² is +0.03, with z along the axis of Vzz. These counts move charge from anions to cations, so they compare only between sites with like neighbours, and to about 0.03 electron. A positive imbalance makes Vzz more positive, but uneven p orbitals, which aren't counted, often outweigh it.", "The gradient at Pt1, Pt2 and Pt3 is what is left of large parts that cancel.", "At Sr, Zr, Ga1 and Ga2, a coarser mesh of k-points may change the gradient by up to a quarter, or by 0.04 × 10²¹ V/m² where it is small.", "We haven't compared a gradient at Pt1, Pt2 and Pt3 with measurement, so the known error doesn't cover it."]}, "run_times": {"this_property": ["r²SCAN single point with electric field gradients (10 atoms, 1,960 k-points): 1.8 min on 4 vCPUs (Intel Xeon).", "r²SCAN single point with electric field gradients on a coarser k-mesh as a check (10 atoms, 968 k-points): 1.7 min on 4 vCPUs (Intel Xeon).", "r²SCAN single point (10 atoms, 432 k-points): 44 s on 4 vCPUs (AMD EPYC).", "Together these used 17 vCPU-minutes."]}}